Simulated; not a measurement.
{"formula": "DyNbO4", "space_group": "I4_1/a", "property": "point defect", "of": {"defect": "Zr on Dy's site"}, "method": {"name": "HSE06 supercell at one k-point, with the atoms held where r²SCAN left them after a search in PBEsol, and corrected for its size", "program": "VASP 6.6.1, with our DFT code for the band gap and the permittivities, and pydefect 0.10.1 for the correction"}, "notes": ["Charges from +1 to −1 were calculated, in a supercell of 60 atoms whose images lie 9.9 Å apart. There, at one mean-value k-point, away from Γ, VASP relaxed ten defect structures with PBEsol, and then, with r²SCAN, the best at each charge that the defect held. A relaxation stops, often at its first step in the second functional, once it is predicted to gain under 4 meV more in the first or 8 meV in the second, and that gain is counted. One that runs out of steps may have up to 50 meV left. The size correction (after Kumagai and Oba) uses a static permittivity of 14 to 21 by axis.", "Only the nearest neighbours are listed, so longer bonds may be left out.", "In such a compound of Nb, HSE06's gap may be too wide as well as too narrow, and the levels' depths err with it.", "The remaining notes are on the crystal's structure and ground state.", "Dy is calculated as trivalent, with its 4f electrons held in the core, so their moment and levels are left out. Its PAW file is pslibrary's, regenerated with an added f projector that was set by agreement with VASP.", "The gap in r²SCAN is usually too narrow, but the 4f levels that are left out, above all Pr's and Tb's, can really lie inside a wide gap, and make the real one narrower still."], "caution": "Some of these results are doubtful; see the notes after them.", "values": {"host_band_gap_eV": 5.46, "stable_charges": [1, 0], "further_charges_may_be_stable": true, "transition_levels": [{"charges": "+1/0", "above_valence_band_eV": 4.48, "below_conduction_band_eV": 0.98}]}, "structure": {"origin_choice": 2, "cell": {"a": 5.191, "c": 10.965}, "sites": [["Dy", "4a", 0, 0.25, 0.125], ["Nb", "4b", 0, 0.25, 0.625], ["O", "16f", 0.1778, 0.0003, 0.2852]], "relaxed_in": "r²SCAN", "starting_structure": "a calculated one from the Materials Project"}, "ground_state": {"method": "r²SCAN", "program": "our DFT code", "energy_above_hull_meV_per_atom": 0, "magnetic_order_without_4f_moments": "none"}, "notes_on_the_results": {"notes": ["VASP then ran HSE06 on two of the defect's structures and on the perfect cell, with the atoms held. Those are the states that were stable in r²SCAN or might become so, with any other spin that lay lowest in PBEsol but that neither of the two could hold, and the hybrid hasn't tested any other charge. The valence-band top is the perfect cell's highest level, moved by r²SCAN's step from its k-point to the true top, and the gap of 5.5 eV is HSE06's by our DFT code. The 4f electrons of Dy are held in the core, so any band edge, level or trapping that they would bring is left out.", "As the Fermi level rises through the gap, the defect's charge goes from +1 to 0. (+1/0) lies 4.48 eV above the valence-band top and 0.98 eV below the conduction-band bottom. No negative state was found to be stable in the gap (but no starting structure put a second electron into the first one's distortion).", "Counting from the valence-band top, the study from r²SCAN's energies, in the same gap, has (+1/0) at 4.37 eV. That study's energy at a charge of 0 isn't plain r²SCAN's, whose self-interaction tends to spread a carrier. The trapped electron's energy is taken from its orbital, as calculated in the same structure without that carrier.", "At a charge of +1, it has 8 O at 2.15 to 2.33 Å, where Dy had 8 O at 2.33 to 2.37 Å. At a charge of 0, with one unpaired electron and 89% of the atoms' spin on one Nb, it has 8 O at 2.14 to 2.37 Å, where Dy had 8 O at 2.33 to 2.37 Å.", "With self-interaction taken out, the study in r²SCAN traps an electron 1.08 eV from the conduction-band bottom, at a charge of 0. Methods can differ by half an eV or more on such a carrier, even on one structure.", "Where Zr has a partly filled d or f shell, its levels are less sure, since its structures and spins come from semilocal functionals, and a hybrid too can misplace such a shell. At a charge of −1 the extra electrons spread widely from each of the search's usual starting structures that settled in PBEsol, whose conduction band lies too low. So four distorted starting structures were relaxed again at a k-point where that band lies 0.05 eV higher. None gave a settled structure with those electrons localised in the gap. A DX centre isn't ruled out.", "Another form of this crystal is 3 meV per atom lower, so this one may be unstable to a distortion that this supercell can't hold."], "on_the_method": {"known_error": "Twenty donors' levels were 0.13 eV from measured ones on average, but the eight deeper than 0.1 eV were 0.3 off and the worst 1.2."}}, "run_times": {"this_property": ["Our DFT code, r²SCAN single point (12 atoms, 75 k-points): 5 s on 4 vCPUs (Intel Xeon).", "Our DFT code, HSE06 single point with band energies (12 atoms, 32 k-points, bands at 3 k-points): 28 s on 16 vCPUs (AMD EPYC).", "Our DFT code, r²SCAN single point with band energies (12 atoms, 128 k-points, bands at 4 k-points): 5 s on 4 vCPUs (Intel Xeon).", "Our DFT code, r²SCAN DFPT Γ-point phonons, permittivity and Born charges with their ground state (12 atoms, 75 k-points): 5.8 min on 4 vCPUs (Intel Xeon 6975P-C).", "pydefect, finite-size charge corrections, 19 runs: 2 s each on 4 vCPUs (AMD EPYC), summing to 38 s.", "Its runs, timed or not, include those on the perfect crystal, and the semilocal search for the defect's structures."]}}